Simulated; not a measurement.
{"material": "amorphous Ga₀.₉Mg₀.₁O₁.₄₅ on 4H-SiC", "family": "amorphous insulators on GaN and silicon carbide", "design": {"channel": "4H-SiC", "host": "Ga", "guest": "Mg", "share": 0.1, "nitrogen": 0}, "what": "one cell of amorphous Ga₀.₉Mg₀.₁O₁.₄₅", "formula": "Ga46Mg5O74", "method": "Quenched from the melt with the learned potential PET-MAD, which also gave the vibrations, and relaxed with its cell in r²SCAN (our DFT code). The gap with vibrations is from one snapshot, so its difference from the gap at rest is noisy. A gap is at Γ. It passes over one filled level for every 20 anions, and up to as many empty ones that are spread over fewer than ten atoms. The optical permittivity is from r²SCAN in VASP.", "check_against_measurements": {"summary": "Barriers for holes were compared with 18 photoemission values from three groups, mostly of simple oxides on GaN. A change of insulator within one group's values was 0.63 eV off, against 1.03 eV for predicting no change, but among the metal oxides alone it was hardly better than predicting no change. Barriers for electrons failed the same check (1.6 eV off, no better than no change), and oxynitrides, the interface's own dipole and the other properties are unchecked.", "properties": {"barrier for holes": {"bar": "missed, with an error in a change of 0.63 eV, where 0.5 was allowed and predicting no change gives 1.03", "least_change_taken_as_resolved": "0.65 eV"}}, "failed": {"barrier for electrons": "an error in a change of 1.63 eV, against a bar of 0.50 and 1.60 for predicting no change"}}, "known_limit": "Against 12 measured cases on GaN and SiC, ten of this method's conduction edges were within about 0.8 eV, as often high as low. MgO's was about 3 eV too low, and that of an oxide of Al and Ti 1.5 eV too high. So a change in the barrier for electrons between insulators was no better than predicting none.", "caveats": ["By our own rule, a cell is partly crystallised if its cations' strongest Bragg peak is over half a perfect crystal's. Glassy ones have 0.15 to 0.4 of it, and some lie between.", "The hybrid's gaps of these glasses can miss those of real films by about 2 eV either way. Silica's is 9.9 eV against a measured 8.9 (Afanas'ev and Stesmans, 2000), and MgO's barriers on GaN are 2.3 eV for holes and 0.1 for electrons, against a measured 1.2 and 2.8 (Supardan and colleagues, 2019)."], "quench_ps": 13.8, "partly_crystallised": false, "density_g_cm3": 4.951, "optical_permittivity_zz": 3.372, "gap_ev": {"r2scan": 2.696, "hse06": 3.855, "dielectric_dependent_pbe0": 5.06, "dielectric_dependent_pbe0_with_vibrations": 4.78}, "cations": {"Ga": {"anions_around": 4.457, "median_bond_angstrom": 1.883}, "Mg": {"anions_around": 4.8, "median_bond_angstrom": 2.026}}, "largest_force_left_ev_angstrom": 0.016, "structure_from_learned_potential": {"lattice_angstrom": [[11.471, 0.0, 0.0], [0.0, 11.471, 0.0], [0.0, 0.0, 11.471]], "sites_fractional": [["Mg", 0.5447, 0.431, 0.2052], ["O", 0.9783, 0.6793, 0.3133], ["O", 0.5231, 0.3949, 0.585], ["O", 0.8455, 0.9106, 0.9343], ["O", 0.8572, 0.7371, 0.4898], ["O", 0.2262, 0.9959, 0.0529], ["O", 0.8776, 0.2647, 0.5599], ["Ga", 0.1126, 0.5012, 0.6712], ["O", 0.2536, 0.0045, 0.378], ["Mg", 0.5901, 0.1891, 0.392], ["O", 0.8023, 0.5663, 0.189], ["O", 0.5629, 0.1907, 0.7723], ["O", 0.4329, 0.1402, 0.019], ["O", 0.7758, 0.0481, 0.7318], ["Ga", 0.2621, 0.149, 0.9963], ["O", 0.3611, 0.5543, 0.9582], ["Ga", 0.8318, 0.357, 0.4312], ["Ga", 0.6994, 0.886, 0.9901], ["Mg", 0.7156, 0.1856, 0.132], ["Ga", 0.5643, 0.6161, 0.7183], ["O", 0.1299, 0.7985, 0.9429], ["Ga", 0.1083, 0.454, 0.4002], ["Ga", 0.6209, 0.4742, 0.4766], ["Ga", 0.0151, 0.7618, 0.5876], ["Ga", 0.7624, 0.7274, 0.6242], ["Mg", 0.5593, 0.7085, 0.4028], ["Ga", 0.8335, 0.6096, 0.3501], ["O", 0.8687, 0.2026, 0.3301], ["O", 0.2809, 0.3048, 0.9008], ["Ga", 0.5754, 0.3454, 0.7312], ["Ga", 0.6885, 0.6861, 0.1565], ["Ga", 0.5044, 0.8629, 0.7851], ["O", 0.6834, 0.1528, 0.9652], ["O", 0.9595, 0.8692, 0.1893], ["Ga", 0.6661, 0.9384, 0.2905], ["Ga", 0.3589, 0.5513, 0.3346], ["Ga", 0.2696, 0.8627, 0.9736], ["O", 0.71, 0.7209, 0.3154], ["O", 0.3332, 0.8543, 0.8175], ["O", 0.891, 0.2427, 0.8757], ["Ga", 0.8566, 0.1187, 0.47], ["O", 0.898, 0.8064, 0.695], ["Ga", 0.1373, 0.995, 0.4874], ["O", 0.1837, 0.6064, 0.801], ["Ga", 0.4827, 0.6582, 0.9927], ["O", 0.9462, 0.6749, 0.9517], ["Ga", 0.2663, 0.2234, 0.7636], ["O", 0.525, 0.5278, 0.3568], ["O", 0.6525, 0.8403, 0.6743], ["O", 0.5154, 0.4784, 0.7984], ["Ga", 0.1754, 0.9735, 0.7542], ["Ga", 0.6572, 0.995, 0.6275], ["O", 0.4017, 0.7109, 0.3216], ["Ga", 0.3912, 0.0816, 0.6018], ["Ga", 0.2607, 0.7324, 0.7289], ["O", 0.4956, 0.9864, 0.6734], ["O", 0.0705, 0.6141, 0.5715], ["O", 0.7351, 0.3329, 0.7443], ["O", 0.0452, 0.8669, 0.4604], ["Ga", 0.9496, 0.1939, 0.0165], ["O", 0.9329, 0.3229, 0.1191], ["O", 0.1507, 0.3296, 0.2964], ["Ga", 0.0037, 0.2714, 0.2599], ["Ga", 0.1115, 0.3381, 0.8861], ["O", 0.4542, 0.1065, 0.4588], ["O", 0.4696, 0.2657, 0.2675], ["O", 0.6786, 0.3486, 0.1416], ["O", 0.9568, 0.4189, 0.3449], ["Ga", 0.7474, 0.1816, 0.8191], ["Ga", 0.8031, 0.6348, 0.8989], ["O", 0.5545, 0.5977, 0.1201], ["O", 0.7079, 0.7205, 0.9942], ["O", 0.0199, 0.1034, 0.5168], ["O", 0.1512, 0.8285, 0.669], ["O", 0.6098, 0.6335, 0.5618], ["Ga", 0.3093, 0.3053, 0.2748], ["O", 0.2775, 0.0789, 0.8362], ["O", 0.2015, 0.8359, 0.2275], ["Ga", 0.1241, 0.6939, 0.2492], ["O", 0.3491, 0.4517, 0.1916], ["Ga", 0.0992, 0.6322, 0.9453], ["O", 0.0624, 0.1008, 0.2431], ["O", 0.674, 0.3301, 0.4146], ["Ga", 0.8593, 0.3958, 0.8229], ["O", 0.195, 0.5812, 0.3466], ["O", 0.1256, 0.4658, 0.9834], ["O", 0.667, 0.8667, 0.1469], ["Ga", 0.893, 0.941, 0.7833], ["O", 0.7832, 0.5116, 0.4664], ["Ga", 0.2045, 0.0181, 0.2171], ["O", 0.7406, 0.6183, 0.7496], ["O", 0.1033, 0.3842, 0.5463], ["Ga", 0.9228, 0.8276, 0.3559], ["O", 0.3907, 0.7845, 0.0501], ["O", 0.2709, 0.4329, 0.6903], ["Ga", 0.3502, 0.5196, 0.8009], ["O", 0.3864, 0.6413, 0.687], ["O", 0.803, 0.4778, 0.9478], ["O", 0.8267, 0.9665, 0.3462], ["O", 0.1039, 0.2093, 0.9903], ["O", 0.1695, 0.6347, 0.1065], ["O", 0.0311, 0.0117, 0.7985], ["O", 0.858, 0.0946, 0.0981], ["O", 0.5546, 0.8865, 0.3992], ["Ga", 0.2554, 0.5021, 0.0718], ["Ga", 0.359, 0.8075, 0.2049], ["O", 0.3231, 0.407, 0.4196], ["Ga", 0.3628, 0.3779, 0.5676], ["Ga", 0.9252, 0.0221, 0.2194], ["O", 0.363, 0.2331, 0.6403], ["Ga", 0.0328, 0.2476, 0.5995], ["O", 0.1096, 0.2425, 0.7393], ["O", 0.6151, 0.0912, 0.2417], ["O", 0.2379, 0.0307, 0.6108], ["Ga", 0.4556, 0.1257, 0.1785], ["O", 0.4092, 0.9664, 0.2195], ["O", 0.7012, 0.083, 0.5025], ["Mg", 0.975, 0.8331, 0.0194], ["Ga", 0.8084, 0.4307, 0.1061], ["Ga", 0.4185, 0.9735, 0.3806], ["O", 0.0077, 0.4399, 0.7845], ["O", 0.5304, 0.7143, 0.8471], ["Ga", 0.541, 0.1095, 0.9105], ["O", 0.5727, 0.9481, 0.9056], ["O", 0.2864, 0.1681, 0.18]]}, "structure_after_r2scan": {"lattice_angstrom": [[11.089, 0.1, 0.014], [0.1, 11.55, 0.453], [0.014, 0.453, 11.836]], "sites_fractional": [["Mg", 0.5422, 0.4169, 0.1942], ["O", 0.9669, 0.6864, 0.3266], ["O", 0.52, 0.4026, 0.5831], ["O", 0.8346, 0.9214, 0.9348], ["O", 0.8468, 0.7299, 0.5267], ["O", 0.2342, 0.9822, 0.0643], ["O", 0.887, 0.2638, 0.5732], ["Ga", 0.1073, 0.5035, 0.6457], ["O", 0.2543, 0.9708, 0.4033], ["Mg", 0.61, 0.1597, 0.379], ["O", 0.811, 0.5587, 0.17], ["O", 0.4828, 0.2441, 0.7969], ["O", 0.4351, 0.147, 0.03], ["O", 0.7886, 0.0786, 0.7352], ["Ga", 0.2652, 0.1304, 0.0073], ["O", 0.357, 0.547, 0.973], ["Ga", 0.843, 0.3462, 0.434], ["Ga", 0.6872, 0.8823, 0.987], ["Mg", 0.7123, 0.1751, 0.109], ["Ga", 0.4972, 0.6504, 0.6965], ["O", 0.1527, 0.7913, 0.942], ["Ga", 0.1116, 0.444, 0.3785], ["Ga", 0.6155, 0.4317, 0.4568], ["Ga", 0.9887, 0.7858, 0.6041], ["Ga", 0.7389, 0.7295, 0.6465], ["Mg", 0.5724, 0.6921, 0.4124], ["Ga", 0.843, 0.5763, 0.3264], ["O", 0.891, 0.2015, 0.3608], ["O", 0.273, 0.353, 0.8654], ["Ga", 0.5612, 0.3721, 0.7355], ["Ga", 0.6818, 0.6739, 0.1546], ["Ga", 0.4956, 0.8816, 0.788], ["O", 0.6776, 0.1647, 0.9448], ["O", 0.9929, 0.8406, 0.1435], ["Ga", 0.6603, 0.9178, 0.2728], ["Ga", 0.3555, 0.5423, 0.3202], ["Ga", 0.2856, 0.8614, 0.9778], ["O", 0.7147, 0.6952, 0.3093], ["O", 0.3301, 0.8844, 0.8241], ["O", 0.915, 0.2619, 0.8879], ["Ga", 0.8814, 0.1178, 0.5011], ["O", 0.8748, 0.841, 0.7008], ["Ga", 0.1462, 0.972, 0.5239], ["O", 0.1999, 0.6166, 0.8061], ["Ga", 0.4813, 0.6516, 0.9876], ["O", 0.9525, 0.6998, 0.9245], ["Ga", 0.2994, 0.2387, 0.7685], ["O", 0.5257, 0.5, 0.343], ["O", 0.6389, 0.8539, 0.6942], ["O", 0.4856, 0.5048, 0.7793], ["Ga", 0.1976, 0.9819, 0.772], ["Ga", 0.6722, 0.0058, 0.6435], ["O", 0.4176, 0.6927, 0.3206], ["Ga", 0.4016, 0.0995, 0.5941], ["Ga", 0.2238, 0.7247, 0.684], ["O", 0.5159, 0.0381, 0.6953], ["O", 0.0939, 0.6571, 0.6012], ["O", 0.7254, 0.3485, 0.7558], ["O", 0.0136, 0.8862, 0.471], ["Ga", 0.9663, 0.1941, 0.0257], ["O", 0.9438, 0.3057, 0.1325], ["O", 0.1447, 0.3033, 0.3098], ["Ga", 0.0149, 0.2246, 0.2612], ["Ga", 0.0968, 0.344, 0.873], ["O", 0.4694, 0.0843, 0.4566], ["O", 0.4757, 0.2527, 0.2677], ["O", 0.6858, 0.3362, 0.1374], ["O", 0.9486, 0.4391, 0.3401], ["Ga", 0.7787, 0.2034, 0.8267], ["Ga", 0.8068, 0.6425, 0.9119], ["O", 0.5545, 0.5817, 0.1151], ["O", 0.691, 0.7185, 0.9869], ["O", 0.0426, 0.1015, 0.5475], ["O", 0.1314, 0.861, 0.6645], ["O", 0.6075, 0.6544, 0.5814], ["Ga", 0.3107, 0.2908, 0.2806], ["O", 0.292, 0.0994, 0.8531], ["O", 0.212, 0.8254, 0.2388], ["Ga", 0.0958, 0.7127, 0.2241], ["O", 0.338, 0.4367, 0.1909], ["Ga", 0.1035, 0.6372, 0.9415], ["O", 0.0601, 0.0667, 0.2412], ["O", 0.6832, 0.2939, 0.4253], ["Ga", 0.8405, 0.4545, 0.7967], ["O", 0.1871, 0.5782, 0.3267], ["O", 0.1123, 0.4665, 0.9755], ["O", 0.6522, 0.8484, 0.1395], ["Ga", 0.8959, 0.9586, 0.7918], ["O", 0.7677, 0.4959, 0.4552], ["Ga", 0.2157, 0.9937, 0.2342], ["O", 0.7783, 0.6088, 0.7608], ["O", 0.0937, 0.3971, 0.5343], ["Ga", 0.8943, 0.8078, 0.3932], ["O", 0.4038, 0.7775, 0.0589], ["O", 0.2754, 0.4806, 0.6586], ["Ga", 0.3221, 0.5009, 0.8264], ["O", 0.3733, 0.7341, 0.6287], ["O", 0.8173, 0.4814, 0.9495], ["O", 0.8238, 0.9304, 0.3077], ["O", 0.1251, 0.2188, 0.9947], ["O", 0.1434, 0.6243, 0.1063], ["O", 0.0466, 0.9926, 0.8398], ["O", 0.867, 0.0867, 0.0959], ["O", 0.565, 0.8673, 0.3958], ["Ga", 0.237, 0.4963, 0.0772], ["Ga", 0.373, 0.798, 0.209], ["O", 0.3157, 0.3994, 0.4103], ["Ga", 0.3538, 0.393, 0.5583], ["Ga", 0.936, 0.9737, 0.1938], ["O", 0.3354, 0.2429, 0.6147], ["Ga", 0.0505, 0.2508, 0.6078], ["O", 0.1249, 0.2493, 0.7426], ["O", 0.6214, 0.0768, 0.2296], ["O", 0.2598, 0.0287, 0.6276], ["Ga", 0.455, 0.1172, 0.1858], ["O", 0.4081, 0.9561, 0.2364], ["O", 0.7335, 0.0519, 0.5052], ["Mg", 0.9975, 0.8543, 0.979], ["Ga", 0.8191, 0.4205, 0.1016], ["Ga", 0.4208, 0.9496, 0.398], ["O", 0.003, 0.45, 0.7615], ["O", 0.5053, 0.7191, 0.8385], ["Ga", 0.5261, 0.1216, 0.9016], ["O", 0.5588, 0.9583, 0.9105], ["O", 0.2843, 0.151, 0.1999]]}, "run_times": ["r²SCAN and HSE06 on the channel's crystal in our DFT code (8 atoms): 8 s on 16 vCPUs (Intel Xeon).", "melt, quench and vibrations of the glass with PET-MAD, 6 runs (125 atoms): 1,055 to 1,255 s each on 4 vCPUs (Intel Xeon).", "r²SCAN relaxation of the glass in our DFT code, 6 runs (125 atoms): 165 to 654 s each on 16 vCPUs (AMD EPYC, Intel Xeon).", "levels of the glass in our DFT code, once with HSE06 and twice with dielectric-dependent PBE0, 6 runs (125 atoms): 412 to 789 s each on 16 vCPUs (AMD EPYC, Intel Xeon).", "melt and quench of the insulator on the channel with PET-MAD, 10 runs (295 atoms): 1,247 to 1,895 s each on 16 vCPUs (AMD EPYC, Intel Xeon).", "r²SCAN relaxation of the stack in our DFT code, 10 runs (391 atoms): 173 to 507 s each on 16 vCPUs (AMD EPYC, Intel Xeon)."]}